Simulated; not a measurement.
{"formula": "Y2Sc3", "space_group": "R-3m", "property": "Bader charges", "method": {"name": "r²SCAN, with Bader's analysis of the density", "program": "our DFT code", "known_error": "In our tests on over 100 crystals, our DFT code's and VASP's mean charges of an element differed by 0.01 e in the median, and by about 0.3 e at most, in perchlorates, where our DFT code's match a calculation with all the electrons."}, "notes": ["Sites are numbered by element in the order of the structure's list, and are given only where an element's atoms differ by 0.05 e or more.", "A Bader charge is not an oxidation state: in a salt it's usually smaller, and in an alloy it also counts how the atoms share the space.", "Our own script averages the atoms' charges, and gives any maximum of the density on a bond between two like atoms of a non-metal or metalloid to those atoms.", "The remaining notes are on the crystal's structure and ground state.", "r²SCAN can give a metal moments that are too large, or that the real one lacks, and can choose the wrong order."], "caution": "Some of these results are doubtful; see the notes after them.", "values": {"mean_charges_e": null}, "structure": {"cell": {"a": 3.432, "c": 42.138}, "sites": [["Y", "6c", 0, 0, 0.2028], ["Sc", "3a", 0, 0, 0], ["Sc", "6c", 0, 0, 0.3966]], "relaxed_in": "r²SCAN", "starting_structure": "a calculated one from the Alexandria database"}, "ground_state": {"method": "r²SCAN", "program": "our DFT code", "energy_above_hull_meV_per_atom": 97, "magnetic_order": "ferromagnetic"}, "notes_on_the_results": {"notes": ["A run for this analysis departs from the ground state's: a moment differs by 0.33 μB. So one of the two isn't converged, or they are in different states. For that reason its figures, which follow, don't count as the crystal's values.", "Bader charges, in e, as each element's mean: Sc +0.04.", "The density has maxima away from the nuclei, whose 0.34 electrons per formula unit belong to no atom.", "Some are so faint that a small change of the density could remove them. Y has +0.12 e with them and about +0.00 without, so its charge is not settled.", "Where an element's atoms differ, their charges by site are: Sc1 +0.00 and Sc2 +0.06.", "The atoms' regions have mean volumes, in Å³, of: Y 29.7 and Sc 26.9. They leave out 2% of the cell, where the density is under 0.001 electrons per bohr³ or belongs to no atom."]}, "run_times": {"this_property": ["Our DFT code, r²SCAN single point with Bader charges, 2 runs (5 atoms, 784 k-points, spin-polarised): 77 s to 4.6 min each on 4 vCPUs (Intel Xeon)."]}}